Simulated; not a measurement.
{"formula": "Bi12SiO20", "space_group": "I23", "property": "second-order optical susceptibility", "method": {"name": "r²SCAN perturbation theory to third order, for the electrons at low frequency with the ions held", "program": "The DFT code, with our own scripts for the figures over directions", "known_error": "In our tests on 17 crystals with gaps over 1.5 eV in r²SCAN, a main entry was typically 15% from the one measured with infrared light and at worst 3 times it, in NaNO₂, and small entries were far rougher."}, "notes": ["The response has local fields but no excitons, and keeps r²SCAN's own gap, which is about 3.3 eV on its k-mesh, though a mesh can miss the band edges.", "d is half of χ⁽²⁾, in Voigt's notation with x, y and z along a, b and c. Symmetry, and Kleinman's at low frequency, gives the entries that aren't listed, and all change sign in the inverted crystal.", "A powder's d is Kurtz and Perry's root mean square over orientations, which ignores phase matching. The largest d is a size, without its sign.", "Miller's ratio is the powder's d over the cube of the mean linear susceptibility.", "A direction in square brackets is a lattice vector's.", "The tests that give the known error had no compound of Bi.", "The values leave out spin–orbit coupling.", "The remaining notes are on the crystal's structure and ground state.", "A crystal with this formula and space group has been made, but this one began from another, predicted structure, and needn't have the same arrangement of atoms.", "With spin–orbit coupling a gap in r²SCAN is usually too narrow, so it needn't be nearer the real one than the gap without."], "caution": "The crystal's structure or ground state is in some doubt; see the notes after the results.", "values": {"powder_d_pm_per_V": 1.04, "largest_d_with_pump_and_harmonic_polarised_alike_pm_per_V": 1.42, "light_polarised_for_that_d": "along [111]", "d_pm_per_V": {"d14": 1.23}, "refractive_index": 2.288, "miller_ratio_pm_per_V": 0.014}, "measured": ["Measured: refractive index 2.54.", "Measured: refractive index 2.5.", "Measured: refractive index 2.53 (at 633 nm)."], "structure": {"cell": {"a": 10.3}, "sites": [["Bi", "24f", 0.05, 0.1791, 0.3258], ["Si", "2a", 0, 0, 0], ["O", "8c", 0.092, 0.092, 0.092], ["O", "8c", 0.2388, 0.2388, 0.2388], ["O", "24f", 0.0081, 0.3665, 0.2525]], "relaxed_in": "r²SCAN", "starting_structure": "a calculated one from the Open Quantum Materials Database"}, "ground_state": {"method": "r²SCAN", "program": "dft", "energy_above_hull_meV_per_atom": 16, "magnetic_order": "none"}, "notes_on_the_results": {"notes": ["The remaining notes are on the crystal's structure and ground state.", "The crystal lies 16 meV per atom above another structure of this formula, a measured one (COD 1533225) in space group I23 too but with its atoms arranged differently.", "The ground state's band edges weren't searched for again with spin–orbit coupling, so its gap with that may be too wide.", "Without spin–orbit coupling, a wide gap in r²SCAN of an oxide of Bi is typically within about 10% of the measured edge of absorption."]}, "run_times": {"this_property": ["r²SCAN DFPT Raman tensors and χ⁽²⁾ with their ground state (33 atoms, 2×2×2 k-mesh, 3×3×3 k-mesh for the density and further k-points of its own for the field's response): 3.7 min on 16 vCPUs (Intel Xeon)."]}}